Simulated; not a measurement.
{"formula": "RhP3O9", "space_group": "Cc", "property": "spin–orbit splittings at the band edges", "method": {"name": "r²SCAN with spin–orbit coupling", "program": "dft", "known_error": "In our tests on 11 semiconductors with no atom heavier than tellurium, r²SCAN's split-off energies were typically 5% under the measured ones (in Carrier and Wei, arXiv:cond-mat/0403409), while its gaps are usually too narrow, and its spin splittings have had only one test against measurement (Sakano et al., arXiv:1205.3005)."}, "notes": ["The bands, and so the gap, were made self-consistent with spin–orbit coupling, with no atom moved.", "Coordinates of k are in the reciprocal axes of the conventional cell.", "The remaining notes are on the crystal's structure and ground state.", "A crystal with this formula and space group has been made, but this one began from another, predicted structure, and needn't have the same arrangement of atoms.", "In our tests on compounds of Rh, Ir, Pd, Pt or Au with oxygen or a halogen, the gap in r²SCAN was typically 30 to 50% narrower than HSE06's, which may itself be too wide."], "caution": "The crystal's structure or ground state is in some doubt; see the notes after the results.", "values": {"r²SCAN_gap_without_the_coupling_eV": 2.41, "r²SCAN_gap_with_the_coupling_eV": 2.4, "valence_top_at": "zone-boundary point k = (1, 0, 0)", "conduction_bottom_at": "near k = (0.5, 0, −0.33)", "valence_spin_splitting_meV": 0, "valence_spin_splitting_coefficient_α_eV_Å": "under 0.05", "conduction_spin_splitting_meV": 1}, "structure": {"cell": {"a": 13.039, "b": 6.48, "c": 9.329, "beta": 126.49}, "sites": [["Rh", "4a", 0, 0.2409, 0], ["P", "4a", 0.1356, 0.1009, 0.8198], ["P", "4a", 0.2444, 0.45, 0.7397], ["P", "4a", 0.3629, 0.0876, 0.6782], ["O", "4a", 0.0228, 0.1119, 0.8239], ["O", "4a", 0.12, 0.0282, 0.1757], ["O", "4a", 0.1543, 0.4129, 0.0863], ["O", "4a", 0.1686, 0.3257, 0.7945], ["O", "4a", 0.2627, 0.0413, 0.0057], ["O", "4a", 0.2849, 0.2889, 0.6534], ["O", "4a", 0.3547, 0.4592, 0.4106], ["O", "4a", 0.391, 0.0232, 0.3381], ["O", "4a", 0.475, 0.1406, 0.6795]], "relaxed_in": "r²SCAN", "starting_structure": "a calculated one from the Alexandria database"}, "ground_state": {"method": "r²SCAN", "program": "dft", "energy_above_hull_meV_per_atom": 18, "magnetic_order": "none"}, "notes_on_the_results": {"notes": ["Without the coupling, neither edge is a threefold level that lies clear of the other bands, so no split-off energy is given.", "Spins at the valence edge: the band's two branches lie within 1 meV of each other. Near the zone-boundary point k = (1, 0, 0) they have no splitting that is linear in k, or one with a coefficient under 0.05 eV Å. The fit gives about 0.019, which is too small to be resolved here.", "Spins at the conduction edge: the band's two branches lie 1.5 meV apart. The edge is a valley away from the k-points at which time reversal makes them meet, so it has no linear coefficient. Of such points the band comes nearest to the edge at Γ, 1.0 meV higher, near which its branches part by 2αk, with α of 0.05 eV Å along [0 1 0] and next to nothing across it.", "The remaining notes are on the crystal's structure and ground state.", "The crystal lies 18 meV per atom above another structure of this formula, one built by analogy with a form of IrP₃O₉, in space group P-1."]}, "run_times": {"this_property": ["r²SCAN+SOC single point with band energies (26 atoms, 36 k-points, with a search for the band edges over many further k-points): 71 s on 16 vCPUs (AMD EPYC)."]}}